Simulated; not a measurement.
{"formula": "Bi12SiO20", "space_group": "I23", "property": "point defect", "of": {"defect": "interstitial Si"}, "method": {"name": "r²SCAN supercell at one k-point, searched from several starting structures in PBEsol, relaxed in VASP, given its energies by single points in our DFT code, corrected for its size, and set against HSE06's band edges", "program": "VASP 6.6.1 for the supercells' structures, with our DFT code for their energies, our DFT code for the band edges and the permittivity, and pydefect 0.10.1 for the correction", "known_error": "This sort of defect wasn't checked systematically, but donors' levels deeper than 0.1 eV were 0.4 eV from measured ones on average, and anion vacancies' 0.6 eV; formation energies were 0.5 eV off for Schottky and Frenkel pairs, nearly all in halides, and a like calculation of neutral oxygen vacancies was 0.8 eV off. All those tests but the oxygen vacancies' had VASP's energies for the supercells, and not our DFT code's. The cells weren't relaxed again in our DFT code, which would usually change the energies only slightly."}, "notes": ["Each charge's spin was chosen in PBEsol, at a k-point that splits degenerate levels, so a higher one may be the true one. Only its likeliest places were calculated, so a lower one may have been missed. Only the nearest neighbours are listed, so longer bonds may be left out. In such a compound of Bi, HSE06's gap may be too wide as well as too narrow, and the levels' depths err with it. The edges' error also passes into the formation energies of charged states, and of those with a shallow or localised carrier.", "The remaining notes are on the crystal's structure and ground state.", "With spin–orbit coupling a gap in r²SCAN is usually too narrow, so it needn't be nearer the real one than the gap without."], "caution": "Some of these results are doubtful; see the notes after them.", "values": {"host_band_gap_eV": 3.61, "stable_charges": null, "transition_levels": [{"charges": "+4/+2", "above_valence_band_eV": null, "below_conduction_band_eV": null}, {"charges": "+2/+1", "above_valence_band_eV": null, "below_conduction_band_eV": null}, {"charges": "+1/0", "above_valence_band_eV": null, "below_conduction_band_eV": null}], "formation_energy_with_fermi_level_at_valence_band_top_eV": {"+4": -5.09, "+2": null, "+1": 2.94, "0": null}, "formation_energy_with_fermi_level_in_mid_gap_eV": 2.13, "growth_for_these_energies": {"favours_the_defect": "most", "chemical_potentials_from_elements_at_0_K_eV": {"Si": -5.14}, "in_equilibrium_with": ["elemental Bi", "solid Bi₄Si₃O₁₂ from the Materials Project"]}, "opposite_growth": {"chemical_potentials_from_elements_at_0_K_eV": {"Si": -7.75}, "in_equilibrium_with": ["O₂ gas at 1000 K and 1 bar", "solid Bi₂O₃ from the Materials Project"], "adds_to_formation_energy_eV": 2.61}, "unpaired_electrons": {"+4": 0, "+2": 0, "+1": 1}}, "structure": {"cell": {"a": 10.147}, "sites": [["Bi", "24f", 0.0162, 0.1759, 0.3178], ["Si", "2a", 0, 0, 0], ["O", "8c", 0.1972, 0.1972, 0.1972], ["O", "8c", 0.4061, 0.4061, 0.4061], ["O", "24f", 0.0136, 0.3667, 0.7503]], "relaxed_in": "r²SCAN", "starting_structure": "a measured one from the Crystallography Open Database"}, "ground_state": {"method": "r²SCAN", "program": "our DFT code", "energy_above_hull_meV_per_atom": 0, "magnetic_order": "none"}, "notes_on_the_results": {"notes": ["Charges from +4 to 0 were calculated, in a supercell of 66 atoms whose images lie 10.1 Å apart. There, at one mean-value k-point, away from Γ, VASP relaxed 16 defect structures with PBEsol, and then, with r²SCAN, the best at each charge that the defect held. A relaxation stops, often at its first step in the second functional, once it is predicted to gain under 4 meV more in the first or 8 meV in the second, and that gain is counted. One that runs out of steps may have up to 50 meV left. The size correction (after Kumagai and Oba) uses a static permittivity of 42.", "Aligned by the mean electrostatic potential, HSE06's valence-band top lies 0.53 eV below r²SCAN's, and its conduction-band bottom 0.20 eV above r²SCAN's, whose gap is 2.88 eV with the supercell's settings. These values leave out spin–orbit coupling, which narrows the ground state's gap by 0.35 eV. Unless it is said below, a deep level stays put while those edges move, so its depth changes by that edge's shift.", "The formation energies and levels are from single points in our DFT code with r²SCAN, at the same k-point, on the structures that VASP relaxed: the perfect cell's and the defect's at charges of +4, +3, +2, +1 and 0, and also as the trapped electron distorts it. The elements' energies are our DFT code's too, as the chemical potentials are. The structures, the spins, the orbitals that decide which states count, the band masses and the relaxation that follows a capture are VASP's. So are r²SCAN's own gap and band edges above.", "The level (+1/0) isn't given: a further electron may well be held like the one before it, but this method can't show how deeply. It isn't known whether the defect can turn negative.", "At a charge of +1, with one unpaired electron and 59% of the atoms' spin on two Bi and one O, it has 3 O at 1.60 to 1.66 Å, and one Bi atom has moved 1.5 Å away from it. At a charge of +4, it has 4 O at 1.62 to 1.66 Å, and one Bi atom has moved 1.0 Å away from it.", "At a charge of 0 it or the atoms near it can rearrange, but the best such structure that was found misses being stable by 0.09 eV where it comes nearest: it has 3 O at 1.64 to 1.72 Å, and one Bi atom has moved 1.2 Å away from it.", "From its element at 0 K, whatever else that would form, it costs 5.14 eV less.", "The following capture's numbers are only for information, and aren't settled, since the energy of one of its two charges isn't. At a charge of +1 the defect can capture a hole from the valence-band top, which frees 2.57 eV. Its luminescence isn't settled, since with the atoms held the charge of +2 came out below its relaxed state, so these numbers are only for information. The relaxation is −0.32 eV within the cell, and −0.06 eV with the correction for its size, which would put the emission's peak at 2.63 eV. This capture is at the level (+2/+1), 2.57 eV above the valence-band top and 1.04 eV below the conduction-band bottom. That isn't among the levels above, since the state at a charge of +2 misses being stable by 0.11 eV where it comes nearest. In that state, it has 3 O at 1.68 to 1.72 Å.", "These further numbers aren't settled. By r²SCAN's own states, at +4, +3, +2, +1 and 0, without the trapped one, (+1/0) lies 0.09 eV inside the conduction band.", "At a charge of +2 the search missed a lower structure, that of the next charge, so its energy and levels aren't settled.", "These numbers aren't settled, and are only for information. The charges that came out stable are +4, +1 and 0. With the Fermi level at the valence-band top, the formation energy came out at 0.38 eV at a charge of +2 and 6.54 eV or less at 0. A bound isn't a run's energy, but that of the next charge with a weakly bound carrier added. Counted from the valence-band top, the runs put the level (+4/+1) at 2.68 eV.", "With the Fermi level at the valence-band top, the formation energy is −2.31 eV at a charge of +3. By these runs that charge is never stable.", "O₂ is taken as no richer than at 1000 K and 1 bar, and all else is at 0 K. With the Fermi level less than 1.27 eV above the valence-band top its energy is below zero, so it would form until it had pushed the Fermi level back.", "The remaining notes are on the crystal's structure and ground state.", "The ground state's band edges weren't searched for again with spin–orbit coupling, so its gap with that may be too wide.", "Without spin–orbit coupling, a wide gap in r²SCAN of an oxide of Bi is typically within about 10% of the measured edge of absorption."]}, "run_times": {"this_property": ["Our DFT code, r²SCAN single point (33 atoms, 5×5×5 k-mesh): 23 s on 16 vCPUs (AMD EPYC).", "Our DFT code, r²SCAN single point, 7 runs (1 k-point): from 23 s (66 atoms) to 1.9 min (67 atoms, spin-polarised, charged cell) on 4 vCPUs (Intel Xeon), summing to 7.8 min.", "Our DFT code, HSE06 single point with band energies (33 atoms, 3×3×3 k-mesh, bands at 2 k-points): 2.2 min on 16 vCPUs (AMD EPYC).", "Our DFT code, r²SCAN single point with band energies, 2 runs (33 atoms, 32 k-points): 27 s (bands at 4 k-points) and 37 s (bands at 12 k-points) on 4 vCPUs.", "Our DFT code, r²SCAN DFPT Γ-point phonons, permittivity and Born charges with their ground state (33 atoms, 3×3×3 k-mesh, further k-points of its own for the field's response): 2.7 min on 16 vCPUs (AMD EPYC).", "pydefect, finite-size charge corrections, 28 runs: 2 to 8 s each on 4 vCPUs, summing to 85 s.", "Its runs, timed or not, include those on the perfect crystal, and any on an element, but not those behind its hull of competing phases."]}}